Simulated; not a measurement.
{"formula": "BaFeP2O7", "space_group": "P2_1/c", "property": "Bader charges", "method": {"name": "r²SCAN+U (U = 2.5 eV on Fe), with Bader's analysis of the density", "program": "our DFT code", "known_error": "In our tests on over 100 crystals, our DFT code's and VASP's mean charges of an element differed by 0.01 e in the median, and by about 0.3 e at most, in perchlorates, where our DFT code's match a calculation with all the electrons."}, "notes": ["Sites are numbered by element in the order of the structure's list, and are given only where an element's atoms differ by 0.05 e or more.", "A Bader charge is not an oxidation state: in a salt it's usually smaller, and in an alloy it also counts how the atoms share the space.", "Our own script averages the atoms' charges, and gives any maximum of the density on a bond between two like atoms of a non-metal or metalloid to those atoms.", "The remaining notes are on the crystal's structure and ground state.", "In our tests on oxides, the gap in r²SCAN with a U missed measured ones by 0.5 eV on average, and was about as often too wide as too narrow.", "r²SCAN+U can choose the wrong magnetic order, or give one to a crystal that really has none."], "structure": {"cell": {"a": 5.584, "b": 8.425, "c": 13.915, "beta": 112.37}, "sites": [["Ba", "4e", 0.0625, 0.1409, 0.2827], ["Fe", "4e", 0.4227, 0.1576, 0.6081], ["P", "4e", 0.2029, 0.6898, 0.0154], ["P", "4e", 0.4161, 0.5488, 0.6594], ["O", "4e", 0.0643, 0.1667, 0.4817], ["O", "4e", 0.2116, 0.6722, 0.9077], ["O", "4e", 0.2835, 0.6279, 0.546], ["O", "4e", 0.2962, 0.0776, 0.8038], ["O", "4e", 0.2971, 0.6261, 0.7305], ["O", "4e", 0.3416, 0.1257, 0.1456], ["O", "4e", 0.406, 0.5869, 0.0973]], "relaxed_in": "r²SCAN+U (U = 2.5 eV on Fe)", "starting_structure": "a guess, made by putting other elements into another crystal's structure, and relaxing or resizing it with learned potentials"}, "values": {"mean_charges_e": {"Ba": 1.7, "Fe": 1.53, "P": 3.87, "O": -1.57}, "charges_of_unlike_sites_e": {"O1": -1.55, "O2": -1.56, "O3": -1.61, "O4": -1.58, "O5": -1.56, "O6": -1.55, "O7": -1.56}, "mean_basin_volumes_Å3": {"Ba": 23.7, "Fe": 11.3, "P": 2.8, "O": 15.7}}, "ground_state": {"method": "r²SCAN+U", "program": "our DFT code", "energy_above_hull_meV_per_atom": 0, "magnetic_order": "antiferromagnetic"}, "run_times": {"this_property": ["Our DFT code, r²SCAN+U single point with Bader charges (44 atoms, 60 k-points, spin-polarised): 3.4 min on 16 vCPUs (AMD EPYC)."]}}